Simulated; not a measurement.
{"formula": "La2Au6In", "space_group": "P-3m1", "property": "optical response and colour of a metal", "method": {"name": "r²SCAN", "program": "dft", "known_error": "In our tests on 21 metals, its reflectance near 633 nm missed the measured one by 4 percentage points in the median, but by 19 to 28 in copper, TiN and AuAl₂, and in an earlier test by 38 in VN."}, "notes": ["The spectrum is that of independent particles, without local fields or spin–orbit coupling. The free electrons' damping isn't calculated, but taken as 0.1 eV. The transitions between bands are smeared by 0.1 eV, and their lifetimes, which would smooth peaks and dips, are left out.", "A reflectance is a flat surface's at normal incidence, and the colour is that of its mirror reflection in daylight. They and ε are means over polarisations. The film is free-standing and has that mean ε, and the sunlight is AM1.5G. The sphere is far smaller than the wavelength, and a value for a range is a mean over photon energy.", "r²SCAN puts the filled d bands of Au too high, so any transitions from them begin too low, in a true metal by some tenths of an eV. r²SCAN misplaces the f levels of La, so the transitions from or to them are unreliable.", "The lowest plasmon is taken as the first energy at which ε₁ rises through zero with an ε₂ under 2, or under 5 if that zero is sharp. The strongest peak of energy loss can lie far higher. Over 8 eV ε₁ often grazes zero, so the plasmon can be many eV wide, and another zero could have counted. Its energy hasn't been tested against measurement."], "structure": {"cell": {"a": 6.467, "c": 5.629}, "sites": [["La", "2d", "1/3", "2/3", 0.1689], ["Au", "6i", 0.186, 0.814, 0.6756], ["In", "1a", 0, 0, 0]], "relaxed_in": "r²SCAN", "starting_structure": "a calculated one from the Alexandria database"}, "values": {"unscreened_plasma_energy_of_free_electrons_eV": 4.35, "least_unscreened_plasma_energy_over_polarisations_eV": 3.98, "polarisation_of_plasmon_and_onset": "across c", "lowest_plasmon_eV": 10.87, "interband_onset_eV": null, "reflectance_percent": {"450 nm": 53, "550 nm": 61, "633 nm": 61, "650 nm": 60}, "permittivity_at_633_nm": {"ε1": -7.6, "ε2": 18}, "interband_ε2": {"0.5 eV": 108, "0.75 eV": 52, "1 eV": 38, "1.25 eV": 26, "1.5 eV": 21, "2 eV": 17, "3 eV": 5.8, "5 eV": 7.8}, "plasmonic_quality_−ε1/ε2_at_633_nm": 0.41, "colour_CIELAB": {"L*": 82, "a*": -3, "b*": 7, "C*": 8}, "sunlight_absorbed_by_an_opaque_piece_percent": 35, "daylight_through_a_10_nm_film_percent": 29, "width_of_hyperbolic_range_eV": 0.0, "absorption_of_a_small_sphere_in_water_um2_per_um3": {"400 to 700 nm": 26, "700 to 1350 nm": 5.2}, "mean_interband_ε2_from_800_to_2500_nm": 43}, "ground_state": {"method": "r²SCAN", "program": "dft", "energy_above_hull_meV_per_atom": 42, "magnetic_order": "none"}, "notes_on_the_results": {"notes": ["The free electrons' plasma energy is 4.35 eV (4.5 across c and 4.0 along c). The plasmon is given for light polarised across c, where the crystal conducts best. That polarisation's ε₁ first rises through zero at 3.19 eV, but with an ε₂ of 6.4 that is too damped to count as a plasmon. The lowest zero that is sharp, or has little loss, is the plasmon at 10.87 eV.", "Up to 8 eV, the mean ε₂ of the transitions between bands has a local peak of 9.3 at 4.3 eV. For light polarised across c, the ε₂ of the transitions between bands is already over 1 at 0.3 eV, the lowest energy that is looked at, so no onset is given. A clear window, in which it stays under 1 just above the plasmon, is looked for only where the plasmon lies under 5 eV.", "At 633 nm, depending on the polarisation, it reflects 64% across c and 56% along c, a contrast of 8 points.", "Between 0.5 and 5 eV, a small sphere of it in water absorbs with its most prominent peak at 3.00 eV, where its cross-section for each volume is 52 μm² per μm³ and ε is −2.7 + 5.5i for the polarisation that absorbs most. By 5 eV that cross-section has risen further, to 64. The sphere's plasmon needs ε₁ near −3.5 and a small ε₂.", "From 3.73 eV to 4.59 eV, ε₁ is negative for one polarisation and positive for another, and that is the widest of several such stretches. But to count as hyperbolic it has to be larger in size than ε₂ in both, and no such range is 0.05 eV wide. Within that stretch it comes nearest at 4.39 eV, where ε is −1.2 + 8.0i across c and 1.8 + 12i along c."]}, "run_times": {"this_property": ["r²SCAN single point with independent-particle optics (9 atoms, 384 k-points, 159 bands, k·p interpolation between the k-points): 2.1 min on 4 vCPUs (AMD EPYC)."]}}